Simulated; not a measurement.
{"series": "ZrO2 with 2 X on cation sites and 1 anion vacancy, in a cell of 32 formula units, as a (111) film at -1% strain", "what_changes": "the element X", "about": "These values are gathered from the members' own records, and the series may have further members that aren't given here. A pair of members is compared in the methods that have both. The methods disagree on it if two put it in opposite orders, each by more than any stated margin, and it's otherwise too close to tell if one is within that margin. Signs are counted likewise. A percentage is null where the mean size is within the margin. Agreement between methods doesn't show that they're right.", "quantities": [{"quantity": "the monoclinic (P2₁/c) phase's energy over that of the polar phase in the film's named orientation, in meV per formula unit"}, {"quantity": "the tetragonal (P4₂/nmc) phase's energy over that of the polar phase in the film's named orientation, in meV per formula unit"}, {"quantity": "the best-oriented polar phase's energy over that of the polar phase in the film's named orientation, in meV per formula unit"}, {"quantity": "the polar phase's gap, in eV", "methods_and_checks": ["DFT, from structures that the learned potential PET-MAD proposed. Each semilocal functional has its own relaxations, and any other method is a single point on those of r²SCAN+rVV10. A film is a bulk cell, strained from its own composition's stress-free polar phase. The gap counts a defect's level. The nearest checks against measurements follow. The HSE06 gap, against a film of Hf0.5Zr0.5O2: 6% too high on 1 value (mark 10%). This met our marks."], "agreement": {"margin": 0.03, "all methods": {"on_each_pair's_order": {"agree": 11, "disagree": 2, "too_close_to_tell": 2}}, "r²SCAN against r²SCAN+rVV10": {"on_each_pair's_order": {"agree": 14, "disagree": 0, "too_close_to_tell": 1}, "mean_difference": 0.0433, "mean_absolute_difference_as_percent_of_the_mean_size": 1.1}, "PBEsol against r²SCAN+rVV10": {"on_each_pair's_order": {"agree": 13, "disagree": 0, "too_close_to_tell": 2}, "mean_difference": -0.432, "mean_absolute_difference_as_percent_of_the_mean_size": 11.0}, "LDA against r²SCAN+rVV10": {"on_each_pair's_order": {"agree": 11, "disagree": 2, "too_close_to_tell": 2}, "mean_difference": -0.407, "mean_absolute_difference_as_percent_of_the_mean_size": 10.4}, "HSE06 against r²SCAN+rVV10": {"on_each_pair's_order": {"agree": 13, "disagree": 0, "too_close_to_tell": 2}, "mean_difference": 1.1, "mean_absolute_difference_as_percent_of_the_mean_size": 28.3}}}, {"quantity": "the barrier to uniform reversal by the tetragonal structure, in meV per formula unit"}, {"quantity": "the barrier to uniform reversal across the cation planes, in meV per formula unit"}, {"quantity": "the barrier on the lowest free path found, in meV per formula unit"}, {"quantity": "the polarisation that reverses by the tetragonal structure, in μC/cm²", "methods_and_checks": ["DFT, from structures that the learned potential PET-MAD proposed. Each semilocal functional has its own relaxations, and any other method is a single point on those of r²SCAN+rVV10. A film is a bulk cell, strained from its own composition's stress-free polar phase. The nearest checks against measurements follow, for r²SCAN+rVV10. The polarisation by the tetragonal route, against spontaneous ones inferred from Y-doped HfO2 films: 12% off on 3 values (mark 20%). This met our marks. That polarisation, against √3 times the remanent one of (111) HfO2 films with Ce, Y or Zr: 2.1 times as large on 5 values (mark 20%); the changes are 46% off; 2 of 2 go the right way. This missed our marks. A remanent value counts only the part of a film that is polar and switches."], "agreement": {"margin": 0.3, "all methods": {"on_each_pair's_order": {"agree": 5, "disagree": 0, "too_close_to_tell": 1}}, "r²SCAN against r²SCAN+rVV10": {"on_each_pair's_order": {"agree": 5, "disagree": 0, "too_close_to_tell": 1}, "mean_difference": -1.6, "mean_absolute_difference_as_percent_of_the_mean_size": 3.3}, "PBEsol against r²SCAN+rVV10": {"on_each_pair's_order": {"agree": 6, "disagree": 0}, "mean_difference": 0.7, "mean_absolute_difference_as_percent_of_the_mean_size": 1.4}, "LDA against r²SCAN+rVV10": {"on_each_pair's_order": {"agree": 3, "disagree": 0}, "mean_difference": 0.5, "mean_absolute_difference_as_percent_of_the_mean_size": 4.2}}}, {"quantity": "the polarisation that reverses across the cation planes, in μC/cm²", "methods_and_checks": ["DFT, from structures that the learned potential PET-MAD proposed. Each semilocal functional has its own relaxations, and any other method is a single point on those of r²SCAN+rVV10. A film is a bulk cell, strained from its own composition's stress-free polar phase. The nearest checks against measurements follow, for r²SCAN+rVV10. The polarisation by the tetragonal route, against spontaneous ones inferred from Y-doped HfO2 films: 12% off on 3 values (mark 20%). This met our marks. That polarisation, against √3 times the remanent one of (111) HfO2 films with Ce, Y or Zr: 2.1 times as large on 5 values (mark 20%); the changes are 46% off; 2 of 2 go the right way. This missed our marks. A remanent value counts only the part of a film that is polar and switches."]}]}